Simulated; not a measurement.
{"formula": "KNaYCl5", "space_group": "C2/c", "property": "effective masses", "method": {"name": "r²SCAN+rVV10 without spin–orbit coupling or phonons, as the bare bands' conductivity masses, averaged over each edge's carriers at 300 K", "program": "The DFT code and BoltzTraP2 26.3.1", "known_error": "We have no test on bands as narrow as its holes', whose masses depend strongly on the functional, and whose real carriers often hop as small polarons, while in our tests the electrons' masses of 12 semiconductors were 8% off HSE06's."}, "notes": ["A carrier's mass is the harmonic mean over directions.", "The distance to the next band is the least at one k-point, among the states within 0.1 eV of the edge.", "The remaining notes are on the crystal's structure and ground state.", "The gap of a halide in r²SCAN+rVV10 is typically 25 to 35% too narrow, by our tests."], "structure": {"cell": {"a": 8.28, "b": 12.473, "c": 9.584, "beta": 106.32}, "sites": [["K", "4e", 0, 0.3614, 0.25], ["Na", "4e", 0, 0.6762, 0.25], ["Y", "4a", 0, 0, 0], ["Cl", "4e", 0, 0.0945, 0.25], ["Cl", "8f", 0.1274, 0.1823, 0.6121], ["Cl", "8f", 0.1882, 0.4368, 0.9705]], "relaxed_in": "r²SCAN+rVV10", "starting_structure": "a calculated one from the Alexandria database"}, "values": {"electron_mass_mₑ": 2.4, "electron_masses_by_direction_mₑ": {"at 2° from c": 0.9, "at 2° from the normal to the bc plane": 9.1, "along b": 39}, "electron_density_of_states_mass_mₑ": 4.3, "effective_density_of_conduction_states_at_300_K_per_cm3": 2.2e+20, "conduction_bottom_at": "Γ", "distance_to_the_next_conduction_band_eV": 0.03, "hole_mass_mₑ": 3.1, "hole_masses_by_direction_mₑ": {"at 8° from [10−1]": 1.3, "along b": 11, "at 17° from [101]": 11}, "hole_density_of_states_mass_mₑ": 3.9, "effective_density_of_valence_states_at_300_K_per_cm3": 1.9e+20, "valence_top_at": "Γ", "distance_to_the_next_valence_band_eV": 0.05}, "ground_state": {"method": "r²SCAN+rVV10", "program": "dft", "energy_above_hull_meV_per_atom": 66, "magnetic_order": "none"}, "run_times": {"this_property": ["r²SCAN+rVV10 single point with band energies, 5 runs (16 atoms, 3×3×3 k-mesh): from 12 s (bands at 39 k-points) to 78 s (bands at 320 k-points) on 16 vCPUs (Intel Xeon), summing to 3.8 min.", "BoltzTraP2, band interpolation and Boltzmann transport (16 atoms, 12 bands, 523 irreducible k-points): 6 s on 4 vCPUs (AMD EPYC).", "Together these used 61 vCPU-minutes."]}}